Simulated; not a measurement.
{"formula": "Ni3Mn(PO4)4", "space_group": "Pm", "property": "plasma frequency and Fermi velocity", "method": {"name": "r²SCAN+U (U = 2.4 eV on Ni and 1.7 eV on Mn)", "program": "The DFT code and BoltzTraP2 26.3.1", "known_error": "In our tests on 28 metals, its plasma frequencies missed the measured ones by 13% in the median and were mostly too high, most of all in the magnets Fe and FeSn, at 1.7 and 2.6 times the measured."}, "notes": ["BoltzTraP2 interpolated the bands from 594 irreducible k-points. The sums over the Fermi surface are at 300 K, without spin–orbit coupling. The plasma frequency is Drude's, unscreened. All electrons are taken to have one mean free path λ, which isn't calculated. Correlations that make electrons heavier are left out.", "These figures depend on the U, and this method can leave a real Mott insulator metallic.", "These are the figures of the magnetic order that is given, and can change much with that order.", "The remaining notes are on the crystal's structure and ground state.", "r²SCAN+U can choose the wrong magnetic order, or give one to a crystal that really has none."], "caution": "Some of these results are doubtful; see the notes after them.", "values": {"plasma_frequency_eV": 0.58, "rms_fermi_velocity_1e5_m_per_s": 1.39, "resistivity_times_mean_free_path_1e-16_ohm_m2": 216, "lowest_plasma_frequency_eV": 0.44, "highest_plasma_frequency_eV": 0.72, "resistivity_times_mean_free_path_along_best_axis_1e-16_ohm_m2": 153, "resistivity_times_mean_free_path_along_worst_axis_1e-16_ohm_m2": 359, "spin_polarisation_of_current_percent": 100}, "structure": {"cell": {"a": 4.68, "b": 5.637, "c": 9.623, "beta": 89.89}, "sites": [["Ni", "1a", 0, 0, 0], ["Ni", "1a", 0.3789, 0, 0.5065], ["Ni", "1b", 0.5024, 0.5, 0.0453], ["Mn", "1b", 0.8867, 0.5, 0.5491], ["P", "1a", 0.5508, 0, 0.1817], ["P", "1a", 0.8391, 0, 0.6909], ["P", "1b", 0.0516, 0.5, 0.8646], ["P", "1b", 0.3191, 0.5, 0.3659], ["O", "1a", 0.1572, 0, 0.6743], ["O", "1a", 0.2279, 0, 0.1612], ["O", "1a", 0.6026, 0, 0.3364], ["O", "1a", 0.7539, 0, 0.8431], ["O", "1b", 0.1155, 0.5, 0.7069], ["O", "1b", 0.2688, 0.5, 0.2119], ["O", "1b", 0.6375, 0.5, 0.3968], ["O", "1b", 0.7302, 0.5, 0.881], ["O", "2c", 0.1546, 0.294, 0.4431], ["O", "2c", 0.2055, 0.2886, 0.9367], ["O", "2c", 0.6902, 0.215, 0.6127], ["O", "2c", 0.7069, 0.2107, 0.1079]], "relaxed_in": "r²SCAN+U (U = 2.4 eV on Ni and 1.7 eV on Mn)", "starting_structure": "a calculated one from the Alexandria database"}, "ground_state": {"method": "r²SCAN+U", "program": "dft", "energy_above_hull_meV_per_atom": 101, "magnetic_order": "ferromagnetic"}, "notes_on_the_results": {"notes": ["The plasma frequency is 0.72 eV along b, 0.56 at 6° from [10−1] and 0.44 at 32° from [101], with a root mean square of 0.58.", "The resistivity times λ is 153 × 10⁻¹⁶ Ω m² along b, 220 at 19° from the normal to the ab plane and 359 at 19° from a, with a harmonic mean of 216.", "The mean plasma frequency is 0.58 eV for the majority spin and 0.00 eV for the minority spin, which add in squares. In these sums the two spins have 0.07 and 0.00 states per eV and atom. With one relaxation time, the current's spin polarisation is 100%, in favour of the majority spin.", "In this method it has few carriers, whose number rests on a slight overlap of the bands, so these figures are only rough.", "The remaining notes are on the crystal's structure and ground state.", "The crystal comes out as a metal with its U, which suits insulators: a U favours moments, and an order of charges or orbitals that would open a gap can be missed."]}, "run_times": {"this_property": ["r²SCAN+U single point with band energies, 6 runs (24 atoms, 392 k-points, spin-polarised): from 1.7 min (bands at 84 k-points) to 2.5 min (bands at 320 k-points) on 16 vCPUs (AMD EPYC), summing to 13 min.", "BoltzTraP2, band interpolation and Boltzmann transport, 3 runs (24 atoms, 8 bands): from 3 s (84 irreducible k-points) to 5 s (594 irreducible k-points) on 4 vCPUs (AMD EPYC), summing to 11 s.", "Together these used 3.5 vCPU-hours."]}}